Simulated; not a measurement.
{"formula": "Zr3Ti2Sn3", "space_group": "P6_3/mcm", "property": "relaxed structure and formation energy", "method": {"name": "r²SCAN", "program": "dft", "known_error": "On alloys and other crystals with few anions or none in our tests, it missed measured formation enthalpies by 0.05 eV per atom and volumes by 1.5% on average. Its competing phases and elements may have used any of our builds. Put on one zero, their energies agreed within 0.13 meV per atom in nine of ten, but about one magnetic run in fifty ended in another state."}, "notes": ["A learned potential took the relaxation's first steps, and DFT finished it. No distortion of lower symmetry was looked for, except any that an order of spins or orbitals brings, so the crystal may be unstable against one.", "The values with spin–orbit coupling rest on a further run, with no atom moved. All the others leave it out.", "The hull is built from a list of measured and predicted phases of these elements, in the same method. Most of those were relaxed by a learned potential and then loosely by DFT, which in a few left the potential's cell as it was.", "In our tests the cohesive energies of 22 transition metals missed by 0.4 eV per atom on average, and a compound carries its elements' errors in proportion.", "The states at the Fermi level are averaged over about 0.1 eV.", "Our list of phases has no other structure of this formula, so none was compared.", "r²SCAN puts grey tin, the reference for Sn, about 0.1 eV per atom too far below white tin, the metal (against the real difference in Mehl et al., arXiv:2010.07168). So a metal's formation energy can be about 0.1 eV too high for each Sn atom, as our fit to measured intermetallics also finds, with a wide scatter. That changes its energy above the hull only where elemental Sn is a competing phase."], "structure": {"cell": {"a": 8.323, "c": 5.591}, "sites": [["Zr", "6g", 0.2425, 0, 0.25], ["Ti", "4d", "1/3", "2/3", 0], ["Sn", "6g", 0.5999, 0, 0.25]], "relaxed_in": "r²SCAN", "before_relaxation": {"source": "a guess, made by putting other elements into another crystal's structure, and relaxing or resizing it with learned potentials", "space_group": "P6_3/mcm", "cell": {"a": 8.332, "c": 5.611}, "sites": [["Zr", "6g", 0.2395, 0, 0.25], ["Ti", "4d", "1/3", "2/3", 0], ["Sn", "6g", 0.5975, 0, 0.25]]}}, "values": {"formation_energy_eV_per_atom": -0.59, "energy_above_hull_meV_per_atom": 0, "cohesive_energy_eV_per_atom": 5.12, "band_gap_eV": 0.0, "states_at_fermi_level_per_eV_per_atom": 0.54, "unenhanced_sommerfeld_coefficient_mJ_per_K2_per_mol_of_atoms": 1.28, "density_g_per_cm3": 7.18, "volume_Å3_per_atom": 20.96, "magnetic_order": "none", "formation_energy_with_spin_orbit_eV_per_atom": -0.591, "band_gap_with_spin_orbit_eV": 0.0, "states_at_fermi_level_with_spin_orbit_per_eV_per_atom": 0.54, "dimensions_of_bonding": 3, "is_polar": false, "nearest_neighbours_Å": {"Ti–Ti": 2.8, "Ti–Sn": 2.9, "Zr–Sn": 2.91}, "neighbours": {"Zr": "5 Sn (2 at 2.91, 1 at 2.97 and 2 at 3.09 Å), 6 Zr (4 at 3.45 and 2 at 3.50 Å) and 4 Ti at 3.51 Å", "Ti": "2 Ti at 2.80 Å, 6 Sn at 2.90 Å and 6 Zr at 3.51 Å", "Sn": "4 Ti at 2.90 Å, 5 Zr (2 at 2.91, 1 at 2.97 and 2 at 3.09 Å) and 2 Sn at 3.25 Å"}, "lowest_mixture_of_other_formulas": [{"formula": "Zr5Ti5Sn6", "space_group": "Amm2", "share_of_atoms": 0.8, "formation_energy_eV_per_atom": -0.554, "structure_is_by_analogy": true}, {"formula": "Zr5Sn3", "space_group": "P6_3/mcm", "share_of_atoms": 0.2, "formation_energy_eV_per_atom": -0.633, "structure_is_from": "the Materials Project"}], "energy_above_that_mixture_meV_per_atom": -20}, "notes_on_the_results": {"notes": ["The formation energy is relative to ω-Zr (lower in r²SCAN than its usual form), ω-Ti (lower in r²SCAN than its usual form) and grey Sn.", "The relaxed crystal is itself among the listed phases, one built by analogy with a form of Zr₃Ti₂Pb₃.", "No lower state came from starting with parallel or opposed spins."]}, "run_times": {"relaxation_and_ground_state": ["The learned potential PET-MAD, first guess at the structure, which DFT may not use (16 atoms): 14 s on 4 vCPUs (AMD EPYC).", "r²SCAN single point, 5 runs (16 atoms): from 13 s (175 k-points, light settings) to 26 s (324 k-points) on 4 vCPUs (AMD EPYC), summing to 94 s.", "r²SCAN single point, 8 runs (spin-polarised, light settings): from 7 s (16 atoms, 175 k-points) to 55 s (32 atoms, 126 k-points) on 16 vCPUs (AMD EPYC), summing to 3.1 min.", "r²SCAN relaxation (16 atoms, 175 k-points, 5 steps): 12 s on 16 vCPUs (AMD EPYC).", "r²SCAN single point with band energies (16 atoms, 175 k-points, bands at 78 k-points): 16 s on 16 vCPUs (AMD EPYC).", "r²SCAN single point with density of states (16 atoms, 96 k-points, 768-point k-mesh for the density of states): 10 s on 16 vCPUs (AMD EPYC).", "r²SCAN+SOC single point with density of states (16 atoms, 96 k-points, 768-point k-mesh for the density of states): 43 s on 16 vCPUs (AMD EPYC).", "Together these used 78 vCPU-minutes."]}}